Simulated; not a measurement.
{"property": "XPS core-level shifts at a defect", "host": "wurtzite ZnO", "formula": "ZnO", "space_group": "P6_3mc", "defect": "N on a site of O next to Sn on a site of Zn", "symbol": "N_O–Sn_Zn(+1)", "charge": 1, "series": ["Core-level shifts of N in wurtzite ZnO", "Core-level shifts of Sn in wurtzite ZnO", "Core-level shifts of the host's atoms around a guest on a site of O next to Sn on a site of Zn in wurtzite ZnO"], "method": "Every value is calculated by DFT, and not measured, in the plane-wave PAW program VASP 6.6.1. The cell has 140 sites, on a lattice from r²SCAN in our DFT code, with one mean-value k-point, a cutoff of 410 eV, a finer grid for the density than usual and the PAW files N, O, Sn_d and Zn. The start is the lowest state of this charge in an earlier search of many sites, shapes and spins, in r²SCAN and HSE06. Its relaxation is in the meta-GGA r²SCAN, as a closed shell. That state's bonds, charges and core levels are used to choose at most three atoms, within 5.5 Å of the defect. On that structure, r²SCAN, the screened hybrid HSE06 and the GGA PBEsol give each one's binding energy as the difference of two total energies (ΔSCF), without and with a whole core hole. Its electron leaves the cell, the valence electrons relax, and the atoms and the other core electrons are held. The hole has no spin, and there is no spin–orbit coupling. Such an energy holds a constant of the PAW file, so only its shift is given, from a reference in the same supercell. Our own code aligns each cell with the perfect one by its far atoms' core levels, and takes out the potential of a charged defect's images, as Kumagai and Oba's point charges (Phys. Rev. B 89, 195205) in the crystal's calculated static permittivity. Bader charges are from critic2, with the smooth valence density summed in the whole density's basins, so they can differ from all-electron ones. The warm-ups start from neutral atoms' density, which in a charged cell draws a harmless warning from VASP's mixer (BRMIX).", "definitions": "A positive shift is to a higher binding energy. It's that between two peaks of one sample, with one Fermi level, in the limit of few defects. A defect that moves the Fermi level also moves all the peaks together, which isn't counted. A charged defect's own potential is counted, with no screening by free carriers or by a nearby defect of the other sign. The initial-state part is from the Kohn–Sham core level in the ground state, and the screening part is the rest, which is negative where the electrons screen the hole better than at the reference. The final state is the one that an SCF with a closed shell reached, and there are no satellites, widths or intensities. Few atoms lie beside a dilute defect, so a shift doesn't show that its peak could be seen. A small v is a vacancy.", "lab_check": "This method missed its lab check, whose mark was a mean miss of 25%. On 36 shifts of a host's atom with one or two known bonds changed, r²SCAN's mean miss was 0.63 eV, or 56% of the measured shifts' mean size (59% in HSE06 and 52% in PBEsol). Of the 34 that were measured at 0.3 eV or more, it gave 33 the right sign and 1 almost no shift, but it gave the smaller shift of Si–H in silicon the wrong sign. All are lines of O, C, Si, Ge or As, so no metal's line was checked, and none was measured at a lone defect in a bulk crystal. They are of the same bond at a surface, at an interface or in a film, where its strain, screening and charge differ. Our shift was too large in 13 of the 14 where our defect was charged (mostly O–H), and too small in 15 of the 22 where it was neutral. On 6 shifts between two forms of a guest, mostly in heavily doped or implanted samples, r²SCAN's mean miss was 2.55 eV (89%), with every sign right. Most of that miss is from two shifts in SiO₂ between forms of opposite charge, which it made about 2.5 times too large.", "known_error": "In our tests in r²SCAN, a cell about twice as large moved 35 shifts at 16 charged defects by a mean 0.02 eV (1.5% of their mean size) and at most 0.08, and 12 shifts at 6 neutral ones by a mean 0.04 eV (6%) and at most 0.15, at a deep defect in silicon. A cutoff of 600 eV with harder PAW files for the light elements moved 20 shifts by a mean 0.01 eV (0.7%). Like atoms' core levels in the perfect cells differ by up to 0.04 eV, and mostly by under 0.01, so a shift of under 0.1 eV means little. Searching 61 defects again, with three times the random moves, found a lower state at 7 of their 183 stable charges (4%).", "lines": [{"line": "N 1s", "atom": "N1", "which": "the defect's own N", "neighbours_in_r²SCAN": "3 Zn at 1.96 to 1.97 Å and 1 Sn at 1.97 Å", "Bader_charge_in_r²SCAN_e": -1.48, "against": "the line of N_O(-1) in the same crystal", "shift_eV": {"r²SCAN": 2.02, "HSE06": 2.19, "PBEsol": 1.85}, "agreement_between_methods": "The three methods agree on the sign. They span 0.34 eV, or 17% of their mean size.", "parts_in_r²SCAN_eV": {"initial_state": 1.95, "screening": 0.07}, "alignment_and_images_included_in_r²SCAN_eV": 0.87, "reference_sites_in_r²SCAN": [{"neighbours": "4 Zn at 1.91 Å", "Bader_charge_e": -1.48}]}, {"line": "Sn 3d", "atom": "Sn2", "which": "the defect's own Sn", "neighbours_in_r²SCAN": "1 N at 1.97 Å and 3 O at 2.00 to 2.02 Å", "Bader_charge_in_r²SCAN_e": 2.18, "against": "the line of Sn_Zn(+2) in the same crystal", "shift_eV": {"r²SCAN": -1.04, "HSE06": -1.16, "PBEsol": -0.93}, "agreement_between_methods": "The three methods agree on the sign. They span 0.23 eV, or 22% of their mean size.", "parts_in_r²SCAN_eV": {"initial_state": -1.0, "screening": -0.04}, "alignment_and_images_included_in_r²SCAN_eV": -0.36, "reference_sites_in_r²SCAN": [{"neighbours": "4 O at 1.97 to 1.99 Å", "Bader_charge_e": 2.32}]}, {"line": "O 1s", "atom": "O6", "which": "the O whose bonds the defect changes most, or one of several such, which is on or near a site of its own, 2.0 Å from the nearest part of the defect", "neighbours_in_r²SCAN": "1 Sn at 2.00 Å and 3 Zn at 2.03 to 2.08 Å", "Bader_charge_in_r²SCAN_e": -1.27, "against": "the line of O in the perfect crystal", "shift_eV": {"r²SCAN": 1.17, "HSE06": 1.28, "PBEsol": 1.06}, "agreement_between_methods": "The three methods agree on the sign. They span 0.22 eV, or 19% of their mean size.", "parts_in_r²SCAN_eV": {"initial_state": 1.3, "screening": -0.13}, "alignment_and_images_included_in_r²SCAN_eV": 0.5, "reference_sites_in_r²SCAN": [{"neighbours": "4 Zn at 1.97 to 1.98 Å", "Bader_charge_e": -1.27}]}], "structure_in_r²SCAN": {"shape": "One N lies on a 4-fold site of O, with 3 Zn at 1.96 to 1.97 Å and 1 Sn at 1.97 Å. One Sn lies on a 4-fold site of Zn, with 1 N at 1.97 Å and 3 O at 2.00 to 2.02 Å. Those two atoms are 1.97 Å apart.", "largest_force_eV_per_Å": 0.03, "triplet_above_the_closed_shell_at_this_structure_and_k_point_eV": 1.94, "nearest_and_most_shifted_atoms": {"columns": "atom, x, y and z (Å from the defect's middle), Bader charge (e), and initial-state shift (eV; N 1s, O 1s, Sn 3d and Zn 2p) from its own site in the perfect crystal, or for one of the defect's own atoms from its reference", "rows": ["N1 -0.812 0.469 -0.301 -1.48 +1.95", "Sn2 0.813 -0.469 0.301 +2.18 -1.00", "Zn3 -2.397 -0.491 0.352 +1.23 +0.35", "Zn4 -0.773 2.324 0.347 +1.23 +0.35", "Zn5 -0.794 0.461 -2.274 +1.23 +0.37", "O6 2.518 0.416 -0.271 -1.27 +1.30", "O7 0.901 -2.389 -0.271 -1.27 +1.30", "O8 0.900 -0.518 2.315 -1.27 +1.27", "O9 0.877 -0.505 -2.846 -1.28 +0.48", "O10 -2.384 -0.510 -2.911 -1.27 +0.24", "O11 -4.013 0.430 -0.273 -1.27 +0.23", "O12 -0.751 2.322 -2.913 -1.27 +0.25", "O13 -2.378 3.266 -0.278 -1.27 +0.24", "O14 -0.733 2.311 2.344 -1.27 +0.31", "O15 -2.366 -0.518 2.347 -1.27 +0.31", "O16 0.876 3.250 -0.277 -1.27 +0.33", "Zn17 -0.803 0.467 2.982 +1.27 +0.62", "Zn18 2.516 0.449 -2.347 +1.27 +0.64", "Zn19 0.872 -2.404 -2.348 +1.27 +0.64", "Zn20 2.502 2.382 0.360 +1.27 +0.64", "Zn21 -0.811 -3.359 0.354 +1.27 +0.64"]}, "references": {"N_O(-1)": "One N lies on a 4-fold site of O, with 4 Zn at 1.91 Å.", "Sn_Zn(+2)": "One Sn lies on a 4-fold site of Zn, with 4 O at 1.97 to 1.99 Å."}, "primitive_cell_Å": ["3.2354 0.0000 0.0000", "-1.6177 2.8020 0.0000", "0.0000 0.0000 5.2115"], "supercell_matrix": [[2, 4, -1], [1, -3, -1], [-4, -3, -1]], "nearest_image_Å": 12.4}, "run_times": ["r²SCAN relaxation in VASP, with core levels and a triplet's single point, 3 runs (140 atoms): 582 to 1,095 s each on 16 vCPUs (AMD EPYC, Intel Xeon).", "r²SCAN relaxation of the perfect cell in VASP, with core levels (140 atoms): 606 s on 16 vCPUs (AMD EPYC).", "r²SCAN single point in VASP, and its Bader charges in critic2, 4 runs (140 atoms): 367 to 525 s each on 16 vCPUs (AMD EPYC).", "r²SCAN single points without a core hole and with each, in VASP, from a semilocal warm-up, 4 runs (140 atoms): 648 to 1,473 s each on 16 vCPUs (AMD EPYC, Intel Xeon).", "HSE06 single point without a core hole, in VASP, from a semilocal warm-up, 4 runs (140 atoms): 999 to 1,741 s each on 16 vCPUs (AMD EPYC, Intel Xeon).", "HSE06 single point with a core hole, in VASP, from a semilocal warm-up, 6 runs (140 atoms): 1,297 to 1,996 s each on 16 vCPUs (AMD EPYC).", "PBEsol single points without a core hole and with each, in VASP, from a semilocal warm-up, 4 runs (140 atoms): 402 to 1,110 s each on 16 vCPUs (AMD EPYC).", "PBEsol single point without a core hole, in VASP, from a semilocal warm-up (140 atoms): 241 s on 16 vCPUs (AMD EPYC)."]}